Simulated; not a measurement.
{"formula": "K5Pa3Se8", "space_group": "R-3m", "property": "band gap and magnetic moments under pressure", "method": {"name": "r²SCAN+rVV10, from cells of slightly less and more volume with the shape and atoms relaxed, at 0 K", "program": "dft", "known_error": "In our tests of r²SCAN on nine mostly stiff crystals without moments, the gap's dE/d ln V was on average 1.0 eV from the measured one and its dE/dP 7 meV per GPa, though a soft crystal's error per GPa can be many times that, and those tests say nothing of a magnet's slopes."}, "notes": ["The slopes leave out spin–orbit coupling, which can change them.", "The remaining notes are on the crystal's structure and ground state.", "Few compounds of Pa have been made, so a missing competing phase is likelier than usual.", "A partly filled 5f shell has several states in r²SCAN, and a calculation can end in one that is up to 0.1 eV per atom above the lowest, with another gap and another ranking of the magnetic orders.", "r²SCAN puts the filled 5f levels of protactinium too high and the empty ones too low, so the real gap may be much wider than r²SCAN's.", "r²SCAN+rVV10 can choose the wrong magnetic order, or give one to a crystal that really has none."], "caution": "Some of these results are doubtful; see the notes after them.", "values": {"gap_slope_with_pressure_meV_per_GPa": null, "gap_slope_with_log_volume_eV": null, "least_direct_gap_slope_with_log_volume_eV": null, "log_moment_slope_with_log_volume": null, "hydrostatic_bulk_modulus_GPa": null}, "structure": {"cell": {"a": 8.67, "c": 22.599}, "sites": [["K", "3a", 0, 0, 0], ["K", "3b", 0, 0, 0.5], ["K", "9d", 0.5, 0, 0.5], ["Pa", "9e", 0.5, 0, 0], ["Se", "6c", 0, 0, 0.2626], ["Se", "18h", 0.1545, 0.8455, 0.5961]], "relaxed_in": "r²SCAN+rVV10", "starting_structure": "a calculated one from the Alexandria database"}, "ground_state": {"method": "r²SCAN+rVV10", "program": "dft", "energy_above_hull_meV_per_atom": 44, "band_gap_eV": 0.3, "band_gap_with_spin_orbit_eV": 0.24, "magnetic_order": "antiferromagnetic"}, "notes_on_the_results": {"notes": ["Those differ slightly, which adds to the error of any difference between the runs, and can by itself fail a check.", "Under pressure the cell's shape doesn't follow smoothly, so no slope is given.", "Its elastic constants didn't settle whether the structure is mechanically stable, and these results are for it with its symmetry kept.", "The remaining notes are on the crystal's structure and ground state.", "The ground state's moments on protactinium are the spins alone, without the orbital moments that spin–orbit coupling brings. The real moments on protactinium, and their order, may be quite different, or they may vanish.", "In its magnetic order, a distortion strains the crystal by up to 0.4% and shifts atoms by up to 0.05 Å, which is averaged out in the structure that is given.", "The ground state's band edges weren't searched for again with spin–orbit coupling, so its gap with that may be too wide."]}, "run_times": {"this_property": ["r²SCAN+rVV10 relaxation in a fixed cell, 6 runs (32 atoms, 48 k-points, spin-polarised): from 30 min (3 steps) to 87 min (4 steps) on 16 vCPUs (Intel Xeon), summing to 5.1 h.", "r²SCAN+rVV10 relaxation in a fixed cell, 3 runs (32 atoms, 48 k-points, spin-polarised): from 91 min (7 steps) to 3.1 h (9 steps) on 32 vCPUs (Intel Xeon), summing to 6.4 h.", "r²SCAN+rVV10 relaxation in a fixed cell, with its SCF unconverged, 3 runs (32 atoms, 48 k-points, spin-polarised): 19 to 71 min each on 16 vCPUs (Intel Xeon), summing to 1.9 h.", "r²SCAN+rVV10 single point with band energies, 3 runs (32 atoms, 48 k-points, bands at 96 k-points, spin-polarised): 2.6 to 7.2 min each on 16 vCPUs, summing to 16 min.", "r²SCAN+rVV10 single point with band energies, 2 runs (32 atoms, 48 k-points, bands at 96 k-points, spin-polarised): 21 to 36 min each on 32 vCPUs (Intel Xeon).", "Together these used 352 vCPU-hours."]}}